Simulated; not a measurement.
{"property": "binding of a point defect to a dislocation", "host": "GaP", "host_structure": "zinc-blende", "dislocation": "Lomer edge dislocation", "burgers_vector": "1/2⟨110⟩, 3.86 Å long", "line": "⟨110⟩", "glide_plane": "{001}", "core": "P core", "form": "5/7 ring (rings as seen along the line)", "defect": "Ge in place of Ga", "series": ["Substitutes for Ga, and its vacancy, at the Lomer edge dislocation (P core) in GaP, by defect", "Ge in place of Ga at the dislocations of GaP, by dislocation"], "definition": "The defect's energy in the perfect crystal less that at its best place found at the core, each over the same cell without it, so that a positive value means attraction. The defect is defined by the atoms added and removed, and may take any shape. The main value has the Fermi level at the middle of each method's own gap, and on each side the charge that HSE06 makes stable there, among those found. The cores' own bands keep their filling.", "cell": "A periodic cell of 560 atoms, 15.4 Å long along the line, has two straight dislocations of opposite sign. Each lies 19 Å from the nearest other, and the cell was strained to cancel its mean stress, except along the line. The two cores are chemically unlike, and can carry opposite charges, which shifts each one's electrostatic potential. One dislocation takes the defect.", "method": "Plane-wave PAW DFT in our DFT code, at 0 K, with no vibrations or spin–orbit coupling. Every run has a cutoff of 330 eV (the middle of its fade, and below the program's default for many elements) and Gaussian smearing of 0.01 eV. r²SCAN relaxed the structures, at its own lattice. The values in HSE06 and a dielectric-dependent r²SCAN hybrid (10.7% exact exchange, which is 1/ε∞ in r²SCAN) are single points on those. Each supercell's energy follows our DFT code's search for lower electronic states, magnetic ones included. The reference is a perfect supercell of 576 atoms with the same length along the line. Forces are under 0.02 eV/Å, at the k-point (¼, ¼, ¼). Charged cells have Kumagai and Oba's correction, with r²SCAN's static permittivity (a mean of 11.4), and the two cells are aligned by the potential at the atoms farthest from the cores. A charge counts only where our own test finds its carriers bound to the defect, and not spread through the cell or along a core. A carrier that only a hybrid's own relaxation would trap is missed.", "search": "At the core the learned potential PET-MAD made 56 relaxations, from unlike sites and from random leaps. At each charge of the main search another learned potential relaxed 36 starts. DFT relaxed 21 structures: the lowest of those and some sites picked for their strain or bonding, and at other charges its own lowest and some with a bond opened. The perfect crystal was searched likewise, with 7 in DFT.", "known_errors": "This kind of calculation missed its small check against measurements. In Si, r²SCAN binds neutral O 44% and neutral B 90% more strongly than measured, and neutral Au 53% more weakly, though measurements average over sites. A weaker check of sites, mostly against images of nitride alloys, passed with 9 of 10: in eight cases in GaN, AlN and diamond (four from one experiment) r²SCAN puts the solute on the observed side of the core, as its size alone would, and in GaN it picks the dislocation that gathers more Al, but not the one that gathers more Mg. Binding energies in other hosts, and the charge levels, are unchecked. In 15 repeats, a cell with 1.8 times the atoms changed r²SCAN's binding by 0.025 eV (3%) on average, and by up to 0.08 eV (20%) for a charged dopant in GaAs. In 5, a longer line changed it by 0.016 eV (1%) on average. In 29 random cases, two searches from different seeds, one twice as wide and neither with exchanges of atoms, gave main values within 0.05 eV in 25. For a vacancy and an interstitial in SiC they differed by 0.6 and 0.7 eV (19 and 66%). In 6 cases the energy at some charge differed by over 0.1 eV, so the other charges and the levels are less sure. On 67 bindings in 14 semiconductors, r²SCAN in VASP differed by 0.024 eV (2%) on average, and at most by 0.18 eV (43%), for Cu in InP. That leaves out five in which VASP ended in another spin state, and those in which it gave no value. In 58 tests of r²SCAN, PBEsol and RPBE on small cells, these settings gave forces within 0.5% of those at 600 eV with the default cores.", "doubts": ["A charged defect's binding here includes the electrostatic potential of a charged line, which depends on the distance to the other core, and in a real crystal on its screening.", "Some of these results are doubtful; see the notes after them."], "charge": {"at_the_core": 1, "in_the_perfect_crystal": 1}, "binding_energy_eV": {"r²SCAN": 0.05, "HSE06": 0.07, "dielectric-dependent r²SCAN hybrid": 0.05}, "agreement": "All find attraction. They span 0.02 eV, or 35% of their mean size.", "by_charge": {"+1": {"r²SCAN at the core": "4 P at 2.28–2.29 Å, 0.0 μB", "r²SCAN in the perfect crystal": "4 P at 2.35 Å, 0.0 μB", "binding_eV": {"r²SCAN": 0.05, "HSE06": 0.07}}, "0": {"r²SCAN at the core": "4 P at 2.45–2.69 Å, 1.0 μB", "r²SCAN in the perfect crystal": "4 P at 2.42–2.43 Å, 1.0 μB", "binding_eV": {"r²SCAN": 0.64}}, "−1": {"r²SCAN at the core": "4 P at 2.52–2.76 Å, 0.0 μB", "r²SCAN in the perfect crystal": "4 P at 2.46–2.48 Å, 0.0 μB, and metastable, as freeing carriers to a band gains 0.06 eV"}, "−3": {"r²SCAN at the core": "leaves electrons in a band", "r²SCAN in the perfect crystal": "leaves electrons in a band"}}, "charge_levels": {"about": "Transitions between the charges that count, in eV above the perfect crystal's valence edge, so with no shallow, hydrogen-like ones. HSE06 has only the charges that r²SCAN makes stable, or nearly so, in or near its gap, at the core or in the crystal. The core's are given only within the window in which the clean core stays neutral, as judged by the clean array's bands and by opening a bond to trap two carriers.", "r²SCAN": {"crystal's_gap": 1.85, "in_the_perfect_crystal": {"+1/0": 1.67}, "window": [0.34, 1.14], "at_the_core": {"+1/−1": 0.87}, "binding_eV_with_the_Fermi_level_at_the_window's_ends": [0.05, 0.58]}, "HSE06": {"crystal's_gap": 2.23, "in_the_perfect_crystal": {"+1/0": 2.05}, "window": [0.37, 1.59], "at_the_core": {"+1/−1": 1.22}, "binding_eV_with_the_Fermi_level_at_the_window's_ends": [0.07, 0.81]}}, "by_place": {"about": "r²SCAN's binding at each unlike place that it relaxed, with the charge +1 there and in the perfect crystal. ", "columns": ["x from the core's middle (Å)", "y", "the clean site's volume (% over the crystal's)", "nearest atoms", "binding (eV)"], "rows": [[0.0, 5.1, -8.8, "4 P at 2.28–2.29 Å", 0.05], [9.4, 7.3, 0.0, "4 P at 2.32–2.37 Å", 0.0, "between the dislocations"], [-9.0, 1.8, 1.0, "4 P at 2.29–2.44 Å", -0.02], [6.5, -0.9, 2.2, "4 P at 2.32–2.47 Å", -0.2], [2.6, -0.8, 7.6, "4 P at 2.35–2.50 Å", -0.55], [0.0, -3.5, 18.0, "4 P at 2.39–2.55 Å", -0.7]]}, "structures_in_r²SCAN": {"about": "Of the main states. Atoms are given in Å from the guest, with z along the line, and at the core y normal to {001}. The crystal's nearest neighbours are 2.36 Å apart. A Löwdin charge depends on its basis, and suits only a comparison of the two places.", "clean_core": {"period_ang": 3.86, "in_7.71_ang_of_line": {"rings_of_3_4_5_or_7_atoms": {"5": 4, "7": 4}, "atoms_without_their_four_usual_neighbours": {"P bonded to 3 Ga and 1 P": 4}}, "shortest_and_longest_bonds_ang": {"Ga–P": [2.26, 2.55], "P–P": [2.24, 2.24]}, "least_and_greatest_bond_angle_deg": [94, 128]}, "at_the_core": {"ang_from_the_core's_middle": 5.1, "side": "the extra half-plane's (compressed)", "clean_site's_Voronoi_volume_percent_over_the_crystal's": -8.8, "clean_site's_neighbours": {"P": 4}, "electron's_potential_energy_at_the_clean_site_over_the_far_atoms'_eV": -0.02, "nearest_atoms": "4 P at 2.28–2.29 Å", "ang_off_its_site": 0.01, "host_atoms_that_moved_over_0.3_bonds": 0, "Lowdin_charge_e": 0.34, "moment_added_to_the_cell_muB": 0.0, "charge_correction_eV": 0.07, "atoms": ["Ge 0.00 0.00 0.00", "P -1.93 1.21 0.00", "P 1.93 1.21 0.00", "P 0.00 -1.24 -1.92", "P 0.00 -1.24 1.92", "Ga -3.70 -0.29 0.00", "Ga 3.70 -0.29 0.00", "Ga -1.93 2.51 1.95", "Ga -1.93 2.51 -1.95", "Ga 1.93 2.51 1.95", "Ga 1.93 2.51 -1.95", "Ga 1.67 -2.80 -1.91", "Ga -1.67 -2.80 -1.91", "Ga 1.67 -2.80 1.91", "Ga -1.67 -2.80 1.91", "Ga 0.00 0.04 3.87", "Ga 0.00 0.04 -3.87", "P 0.00 3.76 -1.93", "P 0.00 3.76 1.93", "P 1.12 -4.08 0.00", "P -1.12 -4.08 0.00"]}, "in_the_perfect_crystal": {"nearest_atoms": "4 P at 2.35 Å", "ang_off_its_site": 0.0, "host_atoms_that_moved_over_0.3_bonds": 0, "Lowdin_charge_e": 0.33, "moment_added_to_the_cell_muB": 0.0, "charge_correction_eV": 0.07, "atoms": ["Ge 0.00 0.00 0.00", "P 0.00 2.35 0.00", "P -2.22 -0.78 0.00", "P 1.11 -0.78 1.92", "P 1.11 -0.78 -1.92", "Ga 3.36 0.02 1.92", "Ga 3.36 0.02 -1.92", "Ga -1.13 3.14 1.95", "Ga -1.13 3.14 -1.95", "Ga 1.11 -3.18 1.92", "Ga 1.11 -3.18 -1.92", "Ga 2.26 3.15 0.00", "Ga -3.34 0.02 1.95", "Ga -3.34 0.02 -1.95", "Ga -2.21 -3.18 0.00", "Ga -0.02 0.02 -3.87", "Ga -0.02 0.02 3.87"]}}, "notes_on_the_results": {"doubts": ["So whatever happens over about 5 Å from a core may owe more to the cell than to a lone dislocation."]}, "run_times": ["r²SCAN relaxation of the host alone in the dipole's cell, with a search for lower electronic states, in our DFT code (560 atoms): 37 s on one H200.", "a search of a defect's sites and shapes, with the learned potential PET-MAD, 2 runs (560 to 576 atoms): 153 to 311 s each on 16 vCPUs (AMD EPYC, Intel Xeon).", "r²SCAN relaxation of the defect in the dipole's cell, with a search for lower electronic states, in our DFT code, 21 runs (560 atoms): 40 to 92 s each on one H100.", "relaxations with a learned potential, and not DFT, 8 runs (560 to 576 atoms): 3 to 10 s each on one shared H100.", "HSE06 single point of the defect in the dipole's cell, with a search for lower electronic states, in our DFT code, 2 runs (560 atoms): 81 to 82 s each on one H100.", "HSE06 single point of the host alone in the dipole's cell, with a search for lower electronic states, in our DFT code (560 atoms): 84 s on one H200.", "r²SCAN relaxation of carriers that the clean core traps, in the dipole's cell, with a search for lower electronic states, in our DFT code, 2 runs (560 atoms): 68 to 69 s each on one H200.", "dielectric-dependent r²SCAN hybrid single point of the defect in the dipole's cell, with a search for lower electronic states, in our DFT code (560 atoms): 108 s on one H100.", "dielectric-dependent r²SCAN hybrid single point of the host alone in the dipole's cell, with a search for lower electronic states, in our DFT code (560 atoms): 104 s on one H200.", "r²SCAN relaxation of the host alone in the perfect supercell, with a search for lower electronic states, in our DFT code (576 atoms): 35 s on one H200.", "r²SCAN relaxation of the defect in the perfect supercell, with a search for lower electronic states, in our DFT code, 7 runs (576 atoms): 42 to 126 s each on one H100.", "HSE06 single point of the defect in the perfect supercell, with a search for lower electronic states, in our DFT code, 3 runs (576 atoms): 91 to 110 s each on one H100.", "HSE06 single point of the host alone in the perfect supercell, with a search for lower electronic states, in our DFT code (576 atoms): 79 s on one H200.", "dielectric-dependent r²SCAN hybrid single point of the defect in the perfect supercell, with a search for lower electronic states, in our DFT code (576 atoms): 122 s on one H100.", "dielectric-dependent r²SCAN hybrid single point of the host alone in the perfect supercell, with a search for lower electronic states, in our DFT code (576 atoms): 112 s on one H200."]}